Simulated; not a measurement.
{"formula": "W0.65V0.35S2", "space_group": "R3m", "property": "random alloy", "of": {"alloy": "W1-xVxS2", "x": 0.35}, "method": {"name": "r²SCAN+rVV10 on a special quasirandom cell of 60 atoms, at 0 K and without the entropy of mixing", "program": "The DFT code, and icet 4.0 for the arrangement", "known_error": "We have no test on such alloys, and in our tests on eight alloys of two metals, the mixing energy missed the measured or fitted one by 17 meV per atom on average, and by 48 in Cu–Au."}, "notes": ["In our tests on metals, r²SCAN made strong magnets' moments 14% too large on average, and gave moments to many that have no magnetic order, which can also shift a mixing energy.", "Without a U, r²SCAN's gap in a compound with moments on an open d shell can be several times too narrow, or missing.", "The distances are means over each shared site's 6 nearest atoms.", "The formation energy is relative to bcc V, bcc W and orthorhombic S₈."], "structure": {"cell": {"a": 3.179, "c": 18.247}, "sites": [[{"W": 0.65, "V": 0.35}, "3a", 0, 0, 0], ["S", "3a", 0, 0, 0.2499], ["S", "3a", 0, 0, 0.4168]], "relaxed_in": "r²SCAN+rVV10", "starting_structure": "one between the relaxed WS2 and VS2, both begun in the structure of WS2, which is a measured one from the Crystallography Open Database"}, "values": {"mixing_energy_meV_per_atom": 14.4, "interaction_parameter_eV_per_shared_site": 0.19, "formation_energy_eV_per_atom": -0.948, "net_spin_moment_μB_per_atom": null, "mean_sizes_of_spin_moments_in_atomic_spheres_μB": {"V": 0.56}, "density_g_per_cm3": 6.28, "volume_Å3_per_atom": 17.75, "volume_above_vegards_law_percent": -1.1, "mean_nearest_neighbour_distances_Å": {"W–S": 2.4, "V–S": 2.36}}, "ground_state": {"method": "r²SCAN+rVV10", "program": "dft", "energy_above_hull_meV_per_atom": 20}, "notes_on_the_results": {"notes": ["The cell has no gap in r²SCAN+rVV10, so HSE06 wasn't run.", "Among measured and predicted phases the hull is of WS2 (P6_3/mmc), V5S8 (C2/m) and VS4 (C2/c), and lies 6 meV per atom below the end members in this structure, from which the mixing energy is taken.", "The mixing energy takes the end members on the cell's own k-points, and would be 14.4 meV per atom with them on their usual meshes. In our tests on small cells of metals, the k-points left errors of up to 4 meV per atom in the mixing energy.", "The cell's spins were started in the antiferromagnetic order that was found for VS2. No other start was tried, so a lower state may exist, and a real alloy's spins may be disordered. The mixing energy is taken from each end member's own lowest state, which for WS2 has no moments.", "Of its spins, 2 of the 6 on V ended reversed.", "The cell's net moment of 0.08 μB per atom doesn't count as a value, since it depends on how this one arrangement shares the atoms between the two directions of spin.", "The structure is the supercell's average, in WS2's symmetry, and the atoms lie up to 0.07 Å from its sites. A learned potential took the relaxation's first steps, and DFT finished it."]}, "run_times": {"this_property": ["r²SCAN+rVV10 single point, 2 runs (3 atoms): 2 s (108 k-points) and 14 s (196 k-points, spin-polarised) on 4 vCPUs (AMD EPYC).", "r²SCAN+rVV10 relaxation, 2 runs (3 atoms): 5 s (722 k-points, 4 steps) and 8 s (196 k-points, 7 steps) on 4 vCPUs.", "r²SCAN+rVV10 single point with band energies, 2 runs (3 atoms, 196 k-points): 3 s (bands at 37 k-points) and 4 s (bands at 151 k-points) on 4 vCPUs (AMD EPYC).", "r²SCAN+rVV10+SOC single point with band energies, 2 runs (3 atoms, 108 k-points): 3 s (bands at 11 k-points) and 3 s (with a search for the band edges over many further k-points) on 4 vCPUs (AMD EPYC).", "The learned potential PET-OMat, first guess at the structure, which DFT may not use (3 atoms): 10 s on 4 vCPUs (AMD EPYC).", "r²SCAN+rVV10 single point, 8 runs: from 5 s (3 atoms, 722 k-points, light settings) to 11 s (3 atoms, 1,600 k-points, spin-polarised, light settings) on 4 vCPUs (AMD EPYC), summing to 62 s.", "r²SCAN+rVV10 single point, 10 runs: from 6 s (12 atoms, 196 k-points, spin-polarised, light settings) to 5.3 min (60 atoms, 96 k-points, spin-polarised) on 16 vCPUs (AMD EPYC), summing to 9.5 min.", "r²SCAN+rVV10 relaxation, 3 runs (3 atoms, spin-polarised): from 12 s (338 k-points, 6 steps) to 17 s (432 k-points, 8 steps) on 4 vCPUs (AMD EPYC), summing to 43 s.", "r²SCAN+rVV10 relaxation, 3 runs (spin-polarised): from 17 s (3 atoms, 4,624 k-points, 3 steps) to 3.7 min (60 atoms, 18 k-points, 7 steps) on 16 vCPUs (AMD EPYC), summing to 4.4 min.", "r²SCAN+rVV10 single point with band energies, 3 runs (6 atoms, 2,312 k-points, spin-polarised): from 9 s (bands at 11 k-points) to 15 s (bands at 149 k-points) on 16 vCPUs (AMD EPYC), summing to 35 s.", "The learned potential PET-OMat, relaxations of the shaken end members, with the choice of their supercell (60 atoms): 3.9 min on 4 vCPUs (AMD EPYC).", "icet and the learned potential PET-OMat, search for a special quasirandom structure, and its relaxation to start DFT from (60 atoms): 87 s on 4 vCPUs (AMD EPYC).", "Together these used 4.4 vCPU-hours.", "Of these, the runs added for a random alloy's supercell (methods run: r²SCAN+rVV10, a learned potential) used 4.4 vCPU-hours.", "A calculation may also rest on runs that weren't added for it.", "Its runs, timed or not, include those on its pure end members."]}}